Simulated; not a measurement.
{"formula": "MgZn3Se4", "space_group": "P-43m", "property": "a dopant's or impurity's charge states, levels and formation energy", "of": {"defect": "La on Zn's site"}, "series": ["Guests on Zn's site in MgZn3Se4 (P-43m)", "La on Zn's site in different crystals"], "results": {"r²SCAN": {"method": {"name": "r²SCAN supercell at one k-point, searched from several starting structures in PBEsol, corrected for its size, and set against HSE06's band edges, with the energies of the states that are stable or nearly so from a larger supercell of 96 atoms", "program": "VASP 6.6.1 for the supercells and the alignment of the band edges, and our DFT code for the host's permittivities, gap in HSE06 and competing phases, with our own scripts for the search, the relaxations and the size correction", "known_error": "As it's run here, 16 levels of single donors were 0.12 eV from measured ones on average, or 39% of their mean depth. It gave no value for 4 more, which may be the harder ones. The tests of the method as it's run here weren't blind: the calculation, and our rules for which values count, were refined after results on those cases had been seen, though nothing was fitted to them. With earlier builds and no larger supercell, a blind test missed our pass mark on 20 donors, whose depths were 0.15 eV from measured ones on average (75% of the mean depth). Formation energies were checked only for 8 interstitial 3d metals in Si, and were 0.43 eV (16%) from measured ones on average, and mostly too low.", "formation_energies": "They are VASP's, all raised by 0.03 eV, which is our DFT code's difference from it on single points at a charge of +1, each with its own elements. That is because VASP's PAW files here are lighter."}, "values": {"host_band_gap_in_HSE06_eV": 2.64, "stable_charges": [1, 0], "transition_levels": [{"charges": "+1/0", "rests_on": "a hydrogen-like model with r²SCAN's band mass", "above_valence_band_eV": 2.61, "below_conduction_band_eV": 0.03, "kind": "shallow donor"}], "formation_energy_with_fermi_level_at_valence_band_top_eV": {"+1": 0.04, "0": 2.65, "-1": 5.87}, "formation_energy_with_fermi_level_in_mid_gap_eV": 1.36, "growth_for_these_energies": {"favours_the_defect": "most", "chemical_potentials_from_elements_at_0_K_eV": {"La": -3.31, "Zn": -0.01}, "in_equilibrium_with": ["the phases into which the crystal would decompose, in its place", "solid LaZn₁₃ from the Materials Project", "solid ZnSe from the Materials Project", "solid La₂Se₃ (structure by analogy)"]}}, "bader_charges": {"method": "Bader's partition of r²SCAN's density in our DFT code, on VASP's structures and spins, in units of e. They are usually much smaller than formal charges.", "by_the_cell's_charge": {"+1": {"guest": 1.85, "atom_that_it_replaces": 0.84, "nearest_neighbours": [{"element": "Se", "count": 4, "mean_charge": -1.15, "in_the_perfect_crystal": -1.04}]}}}, "second_code": {"method": "Our DFT code repeated the stable states in r²SCAN as single points on VASP's structures and spins, with its own PAW files and its own energies of the elements. It then searched each for a lower electronic state, with the spin free and the atoms held. The structures, the band edges, any change in a larger supercell and any hydrogen-like estimate are taken from the first calculation, so those aren't checked.", "formation_energy_from_the_elements_in_mid_gap": {"VASP_eV": -1.96, "dft_eV": -1.94, "difference_as_percent": 1.3}, "search_by_charge": {"+1": "It found no state more than 0.05 eV lower."}}}, "HSE06": {"method": {"name": "HSE06 supercell at one k-point, with the atoms relaxed from where r²SCAN left them after a search in PBEsol, and corrected for its size, with r²SCAN's changes of energy in a larger supercell of 96 atoms", "program": "Our DFT code, after the semilocal runs in VASP 6.6.1, with our own scripts for the search, the relaxations and the size correction", "known_error": "As it's run here, 19 levels of single donors were 0.10 eV from measured ones on average, or 32% of their mean depth. It gave no value for 1 more, which may be the harder ones. The tests of the method as it's run here weren't blind: the calculation, and our rules for which values count, were refined after results on those cases had been seen, though nothing was fitted to them. With an earlier build of VASP, no larger supercell and the atoms held, a blind test missed our pass mark on 20 donors, whose depths were 0.13 eV from measured ones on average (59% of the mean depth)."}, "values": {"host_band_gap_eV": 2.64, "stable_charges": [1, 0], "transition_levels": [{"charges": "+1/0", "rests_on": "a hydrogen-like model with r²SCAN's band mass", "above_valence_band_eV": 2.61, "below_conduction_band_eV": 0.03, "kind": "shallow donor"}]}}, "DD-RSH-CAM": {"method": {"name": "DD-RSH-CAM supercell at one k-point, with the atoms relaxed from where r²SCAN left them after a search in PBEsol, and corrected for its size, with r²SCAN's changes of energy in a larger supercell of 96 atoms", "program": "Our DFT code, after the semilocal runs in VASP 6.6.1, with our own scripts for the search, the relaxations and the size correction", "known_error": "As it's run here, 20 levels of single donors were 0.15 eV from measured ones on average, or 50% of their mean depth, and mostly too deep. The tests of the method as it's run here weren't blind: the calculation, and our rules for which values count, were refined after results on those cases had been seen, though nothing was fitted to them. With an earlier build of VASP, no larger supercell and the atoms held, a blind test missed our pass mark on 17 donors, whose depths were 0.19 eV from measured ones on average (79% of the mean depth)."}, "values": {"host_band_gap_eV": 3.37, "stable_charges": [1, 0], "transition_levels": [{"charges": "+1/0", "rests_on": "a hydrogen-like model with r²SCAN's band mass", "above_valence_band_eV": 3.34, "below_conduction_band_eV": 0.03, "kind": "shallow donor"}]}}}, "agreement": "The functionals r²SCAN, HSE06 and DD-RSH-CAM agree that this defect can turn positive (a donor level), and that it is stable at a charge of +1 and 0. A level counts here however deep it is, and needn't dope the crystal. The one level that can be compared is (+1/0): r²SCAN, HSE06 and DD-RSH-CAM make it shallow by the same hydrogen-like model, and differ by under 1% of the gap. These results aren't independent: the hybrids start from r²SCAN's structures and spins, or from each other's, and try no other charge, and r²SCAN takes HSE06's band edges.", "formation_energy_from_the_elements_in_mid_gap": {"about": "The guest comes from its element at 0 K, and any atom that it replaces returns to its own, so no compound limits their chemical potentials. The Fermi level is in the middle of HSE06's gap, and each method has its own lowest charge there. The elements have r²SCAN's structures and magnetic orders in each method, but for weak moments and moves worth under 0.05 eV, and any change that r²SCAN found in a larger supercell is added in each. Unless it's noted otherwise, the r²SCAN and rev-vdW-DF2 values are VASP's, shifted by our DFT code's difference from it on single points in r²SCAN. The HSE06 value comes from the same code and supercells as its levels, with no dispersion forces. The rev-vdW-DF2 value comes from single points in VASP on r²SCAN's structures and spins, at each charge within 0.5 eV of the lowest in r²SCAN. HSE06's and rev-vdW-DF2's formation energies haven't been checked against measurements. HSE06's value rests on elemental La, and a hybrid is poorly suited to a metal with partly filled d bands.", "r²SCAN": {"program": "VASP, shifted towards our DFT code", "charge": 1, "energy_eV": -1.94}, "HSE06": {"program": "our DFT code", "charge": 1, "energy_eV": -1.79, "by_charge_with_fermi_level_at_valence_band_top_eV": {"+1": -3.11}}, "rev-vdW-DF2": {"program": "VASP, shifted towards our DFT code", "charge": 1, "energy_eV": -1.53}, "agreement": {"on_the_sign": "they agree", "spread_eV": 0.41, "spread_as_percent_of_the_mean_size": 23}}, "explaining_quantities": {"about": "These are for the first supercell, and the charges that came out stable, except those whose energy is only an estimate. Each functional relaxes from the last one's structure, and stops once it's predicted to gain under 8 meV more (16 in r²SCAN, after its first step), so distances may be a few hundredths of an Å off its own minimum, or still the last one's. One k-point can split bonds that should be equal, by as much as 6% for a soft centre in a narrow gap, and so a splitting of that size doesn't show a real distortion. A guest's move off its site may be false too. Orbitals are Kohn–Sham ones at the supercell's one k-point, which misses the band edges, and count from that functional's own valence-band top with no correction for the cell's charge, so they aren't transition levels. The nearest atoms needn't all be bonded.", "host_band_edges_on_r²SCAN's_structure_with_the_mean_potentials_aligned": {"r²SCAN": {"valence_band_top_eV": 0.0, "conduction_band_bottom_eV": 2.12}, "HSE06": {"valence_band_top_eV": -0.35, "conduction_band_bottom_eV": 2.29}}, "host_static_permittivity_in_r²SCAN_principal_values": [8.8, 8.8, 8.8], "r²SCAN": {"moments_and_shares": "within VASP's atomic spheres", "nearest_atoms_of_the_replaced_atom_Å": {"Se": [2.46, 2.46, 2.47, 2.47]}, "by_charge": {"+1": {"no_atom_moved_in_this_functional": true, "nearest_atoms_Å": {"Se": [2.84, 2.84, 2.84, 2.84]}, "guest_off_its_site_Å": 0.05, "largest_move_of_a_host_atom_Å": 0.4, "the_cell's_moment_μB": 0, "highest_filled_orbital": {"eV": -0.42, "percent_on_the_guest": 1}, "lowest_empty_orbital": {"eV": 2.9, "percent_on_the_guest": 84}}}}, "HSE06": {"moments_and_shares": "Hirshfeld's and Voronoi's, in our DFT code", "nearest_atoms_of_the_replaced_atom_Å": {"Se": [2.46, 2.46, 2.47, 2.47]}, "by_charge": {"+1": {"nearest_atoms_Å": {"Se": [2.82, 2.82, 2.83, 2.83]}, "guest_off_its_site_Å": 0.04, "largest_move_of_a_host_atom_Å": 0.37, "the_cell's_moment_μB": 0, "highest_filled_orbital": {"eV": -0.44, "percent_on_the_guest": 1}, "lowest_empty_orbital": {"eV": 3.72, "percent_on_the_guest": 45}}}}, "DD-RSH-CAM": {"moments_and_shares": "Hirshfeld's and Voronoi's, in our DFT code", "nearest_atoms_of_the_replaced_atom_Å": {"Se": [2.47, 2.47, 2.47, 2.47]}, "by_charge": {"+1": {"nearest_atoms_Å": {"Se": [2.83, 2.83, 2.83, 2.84]}, "guest_off_its_site_Å": 0.04, "largest_move_of_a_host_atom_Å": 0.38, "the_cell's_moment_μB": 0, "highest_filled_orbital": {"eV": -0.44, "percent_on_the_guest": 1}, "lowest_empty_orbital": {"eV": 4.29, "percent_on_the_guest": 50}}}}}, "structure": {"host": {"relaxed_in": "r²SCAN", "relaxed_by": "our DFT code", "cell": {"a": 5.738}, "sites": [["Mg", "1a", 0, 0, 0], ["Zn", "3c", 0, 0.5, 0.5], ["Se", "4e", 0.2562, 0.2562, 0.2562]], "starting_structure": "an ordered model of a disordered alloy, made by putting other elements into a structure from the Materials Project or the Crystallography Open Database and relaxing it with the learned potential PET-OMat"}, "defect_in_r²SCAN": {"supercell_vectors_Å": [[-5.738, -5.738, 5.738], [-5.738, 5.738, 5.738], [-5.738, 0.0, -11.475]], "the_16_nearest_atoms_from_the_guest_by_charge_Å": {"+1": [["Se", 1.7, 1.59, 1.61], ["Se", -1.66, 1.58, -1.67], ["Se", -1.65, -1.68, 1.58], ["Se", 1.66, -1.66, -1.61], ["Zn", -2.94, -0.04, 2.91], ["Zn", -2.95, 2.92, -0.03], ["Mg", 0.01, 2.95, 2.94], ["Zn", 2.96, -0.04, -2.95], ["Zn", 2.99, 2.93, -0.02], ["Zn", 2.98, -0.05, 2.94], ["Mg", 0.02, 2.95, -2.99], ["Zn", -2.95, -0.06, -3.0], ["Mg", 0.04, -3.0, 2.95], ["Zn", -2.95, -3.01, -0.05], ["Mg", -0.01, -2.99, -2.99], ["Zn", 2.98, -3.0, 0.0]]}}}, "notes": {"on all the methods": ["Charges from +1 to −3 were calculated, in a supercell of 48 atoms whose images lie 9.9 Å apart. There, at one mean-value k-point, away from Γ, VASP relaxed 33 defect structures with PBEsol, and then, with r²SCAN, the best at each charge that the defect held. A relaxation stops, often at its first step in the second functional, once it is predicted to gain under 4 meV more in the first or 8 meV in the second (16 after its first step), and that gain is counted. One that runs out of steps may have up to 50 meV left. The size correction (after Kumagai and Oba) uses a static permittivity of 8.8. Of the structures in PBEsol, 8 began from random distortions, at charges of +1 and 0. Where PBEsol left other forms near the best there, the lowest few were relaxed in r²SCAN too. Last, eight in PBEsol began from the best structure of a nearby charge. That stage found no clearly lower state that is counted.", "Only the nearest neighbours are listed, so longer bonds may be left out.", "Every value leaves out spin–orbit coupling, which in r²SCAN narrows the host's gap by 0.12 eV (6%).", "The host was relaxed with its symmetry kept. On a coarser k-mesh that both codes took, VASP's gap with the supercell's PAW files differs from our DFT code's in HSE06 by −0.017 eV (−0.7%), and in DD-RSH-CAM by −0.040 eV (−1.2%).", "DD-RSH-CAM's share of exact exchange comes from the electronic permittivity in r²SCAN, and wasn't made self-consistent. Fitted to the screening in the random-phase approximation on r²SCAN's bands, its inverse range is 1.21 Å⁻¹.", "The search can still miss a lower structure. In 91 settled defects of a random sample, twelve further random starting structures at each charge that they held lowered the least energy at some Fermi level by over 0.1 eV in 11, in r²SCAN's first supercell. The median of those falls was 0.4 eV (17% of the gap), and the largest 1.9 eV. Counting unstable charges too, 27 of 424 states fell by over 0.1 eV. This record's values include no such further random structures.", "To scale any error here, 0.1 eV is 3.8% of this crystal's gap in HSE06. The tests and other runs of ours that the methods' notes cite mostly used earlier builds of the programs."], "on r²SCAN": ["Aligned by the mean electrostatic potential, HSE06's valence-band top lies 0.35 eV below r²SCAN's, and its conduction-band bottom 0.17 eV above r²SCAN's, whose gap is 2.12 eV with the supercell's settings. Unless it is said below, a deep level stays put while those edges move, so its depth changes by that edge's shift.", "With r²SCAN, VASP also relaxed the states that are stable or nearly so in a larger supercell, of 96 atoms whose images lie 14.1 Å apart, and corrected them likewise. That changed their energies by −0.04 eV at +1. The results include those changes, while the structures are the first cell's. Any other charge takes the change of the nearest one that was repeated. Counting from the valence-band top, the first cell alone gave (+1/0) shallow, about 0.028 eV from the conduction-band bottom by a hydrogen-like model.", "The level (+1/0) is shallow: no deeper state of its electron was found by a search that began in PBEsol, and a hydrogen-like model with a calculated band mass of 0.16 free-electron masses binds it by roughly 0.028 eV. No negative state was found to be stable in the gap (though the crossing (+1/−1) lies only 0.27 eV inside the conduction band).", "At a charge of +1, it has 4 Se at 2.84 Å, where Zn had 4 Se at 2.46 Å.", "At a charge of −1 it or the atoms near it can rearrange, but the best such structure that was found misses being stable by 0.58 eV where it comes nearest: it has 4 Se at 2.84 to 3.09 Å and 1 Zn at 3.05 Å, where Zn had 4 Se at 2.46 Å, and lies 0.8 Å off the site, and one Zn atom has moved 1.6 Å towards the defect's site.", "These energies put the crystal 14 meV per atom above its competing phases of other formulas, which is within the functional's error, so it is taken as level with them, which narrows the chemical potentials' range or fixes them.", "Where La has a partly filled d or f shell, its levels are less sure, since r²SCAN misplaces such a shell.", "With the Fermi level at the valence-band top, the formation energy is 9.47 eV at a charge of −2 and 12.76 eV at −3. By these runs those charges are never stable, and in a larger cell the defect may not keep them.", "The supercell's shape and volume were held, and the strain around this La reaches its images, so the formation energies may be too high or too low.", "HSE06 often makes so wide a gap too narrow, by a few tenths of an eV or, in the widest, by over 2 eV, so levels may lie further from one edge or both than is given, and one just inside the true gap may be missed. The edges' error also passes into the formation energies of charged states, and of those with a shallow or localised carrier.", "The chemical potentials rest on energies at 0 K in r²SCAN, by our DFT code, of the elements, the host and any competing phases, each relaxed within its symmetry and searched for lower magnetic states in small cells. Those phases were picked from lists of known and predicted crystals by earlier calculations and learned potentials' estimates, so one may have been missed. Unmeasured cells that seem to be only the host with a little of the guest weren't counted.", "The potentials depend on a compound of which our lists have no measured structure. If it isn't really so stable, the defect would usually cost less."], "on HSE06": ["Our DFT code then relaxed the perfect cell and five of the defect's structures in HSE06, on the same lattice. The perfect cell's atoms hardly moved. The valence-band top and the gap of 2.64 eV are HSE06's by our DFT code for the crystal's own cell, whose atoms were relaxed likewise, but on a k-mesh and with its symmetry kept. That hardly changed the gap.", "At each structure's end our DFT code searched for a lower electronic state, with the net spin free. The atoms were held in that search, so it can miss a state that is lower only once they have moved. For the states that count it found none more than 0.03 eV lower.", "With r²SCAN, VASP also relaxed the states that are stable or nearly so in a larger supercell, of 96 atoms whose images lie 14.1 Å apart, and corrected them likewise. That changed their energies by −0.04 eV at +1. HSE06 wasn't run in that cell, and its energies at those charges are given the same changes. Any other charge takes the change of the nearest one that was repeated.", "As the Fermi level rises through the gap, the defect's charge goes from +1 to 0. (+1/0) is shallow: no deeper state of its electron was found, and a hydrogen-like model with a calculated band mass of 0.16 free-electron masses binds it by roughly 0.028 eV. No negative state was found to be stable in the gap (though the crossing (+1/−1) lies only 0.38 eV inside the conduction band).", "Counting from the valence-band top, the study from r²SCAN's energies, in the same gap, has (+1/0) shallow, about 0.028 eV from the conduction-band bottom by a hydrogen-like model.", "At a charge of +1, it has 4 Se at 2.82 Å, where Zn had 4 Se at 2.46 Å.", "At a charge of −1 it can rearrange, but the best such structure that was found misses being stable by 0.78 eV where it comes nearest: it has 4 Se at 2.84 to 3.06 Å and 1 Zn at 3.07 Å, where Zn had 4 Se at 2.46 Å, and lies 0.8 Å off the site, and one Zn atom has moved 1.6 Å towards the defect's site.", "The defect's own relaxation in HSE06 gained 0.00 eV at +1, 0.02 eV at 0, 0.02 eV at −1, 0.04 eV at −2 and 0.03 eV at −3.", "Where La has a partly filled d or f shell, its levels are less sure, since its starting structures and spins come from semilocal functionals, and a hybrid too can misplace such a shell.", "A shallow level's depth isn't the hybrid's own, since the model takes the mass and permittivity that the study in r²SCAN used. HSE06 often makes so wide a gap too narrow, by a few tenths of an eV or, in the widest, by over 2 eV, so levels may lie further from one edge or both than is given, and one just inside the true gap may be missed."], "on DD-RSH-CAM": ["Our DFT code then relaxed the perfect cell and five of the defect's structures in DD-RSH-CAM, on the same lattice. The perfect cell's atoms moved by up to 0.02 Å, which gained 0.03 eV, and the defect's structures were given the same moves beforehand. The valence-band top and the gap of 3.37 eV are DD-RSH-CAM's by our DFT code for the crystal's own cell, whose atoms were relaxed likewise, but on a k-mesh and with its symmetry kept. That widened the gap by 0.01 eV. DD-RSH-CAM's share of exact exchange falls from 100% at short range to 17% at long range, which is the inverse of the crystal's electronic permittivity, and is half way between at 0.4 Å.", "At each structure's end our DFT code searched for a lower electronic state, with the net spin free. The atoms were held in that search, so it can miss a state that is lower only once they have moved. For the states that count it found none more than 0.03 eV lower.", "With r²SCAN, VASP also relaxed the states that are stable or nearly so in a larger supercell, of 96 atoms whose images lie 14.1 Å apart, and corrected them likewise. That changed their energies by −0.04 eV at +1. DD-RSH-CAM wasn't run in that cell, and its energies at those charges are given the same changes. Any other charge takes the change of the nearest one that was repeated.", "As the Fermi level rises through the gap, the defect's charge goes from +1 to 0. (+1/0) is shallow: no deeper state of its electron was found, and a hydrogen-like model with a calculated band mass of 0.16 free-electron masses binds it by roughly 0.028 eV. No negative state was found to be stable in the gap (though the crossing (+1/−1) lies only 0.12 eV inside the conduction band).", "Counting from the valence-band top, the study from r²SCAN's energies, in HSE06's gap of 2.6 eV, has (+1/0) shallow, about 0.028 eV from the conduction-band bottom by a hydrogen-like model.", "At a charge of +1, it has 4 Se at 2.83 Å, where Zn had 4 Se at 2.47 Å.", "At a charge of −1 it can rearrange, but the best such structure that was found misses being stable by 0.27 eV where it comes nearest: it has 4 Se at 2.83 to 3.06 Å and 1 Zn at 3.11 Å, where Zn had 4 Se at 2.47 Å, and lies 0.9 Å off the site, and one Zn atom has moved 1.5 Å towards the defect's site.", "The defect's own relaxation in DD-RSH-CAM gained 0.01 eV at +1, 0.04 eV at 0, 0.05 eV at −1, 0.08 eV at −2 and 0.07 eV at −3.", "Where La has a partly filled d or f shell, its levels are less sure, since its starting structures and spins come from semilocal functionals, and a hybrid too can misplace such a shell.", "A shallow level's depth isn't the hybrid's own, since the model takes the mass and permittivity that the study in r²SCAN used."]}, "run_times": ["HSE06 single point, with a search for lower states, in our DFT code (48 atoms): 113 s on 8 vCPUs (AMD EPYC).", "HSE06 relaxation, with a search for lower states, in our DFT code, 6 runs (48 atoms): 54 to 910 s each on 8 vCPUs (AMD EPYC, Intel Xeon).", "HSE06 band edges of the host in our DFT code (8 atoms): 8 s on 16 vCPUs (AMD EPYC).", "HSE06 relaxation of the host's own cell in our DFT code (8 atoms): 14 s on 8 vCPUs (AMD EPYC).", "HSE06 band edges of the host in our DFT code (8 atoms): 13 s on 8 vCPUs (AMD EPYC).", "DD-RSH-CAM single point, with a search for lower states, in our DFT code (48 atoms): 151 s on 8 vCPUs (AMD EPYC).", "DD-RSH-CAM relaxation, with a search for lower states, in our DFT code, 6 runs (48 atoms): 108 to 1,421 s each on 8 vCPUs (AMD EPYC, Intel Xeon).", "DD-RSH-CAM band edges of the host in our DFT code (8 atoms): 13 s on 16 vCPUs (AMD EPYC).", "DD-RSH-CAM relaxation of the host's own cell in our DFT code (8 atoms): 32 s on 8 vCPUs (Intel Xeon).", "DD-RSH-CAM band edges of the host in our DFT code (8 atoms): 18 s on 8 vCPUs (Intel Xeon).", "HSE06 single point of a reference in our DFT code, 2 runs (2 to 4 atoms): 15 to 62 s each on 8 vCPUs (AMD EPYC).", "r²SCAN single point, with a search for lower states, in our DFT code, 2 runs (48 atoms): 40 to 52 s each on 8 vCPUs (AMD EPYC, Intel Xeon).", "r²SCAN single point of a reference in our DFT code, 2 runs (2 to 4 atoms): 4 to 6 s each on 8 vCPUs (AMD EPYC)."]}